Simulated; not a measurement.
{"formula": "MoCr2Ga", "space_group": "P4_2/mmc", "property": "optical response and colour of a metal", "method": {"name": "r²SCAN", "program": "dft", "known_error": "In our tests on 21 metals, its reflectance near 633 nm missed the measured one by 4 percentage points in the median, but by 19 to 28 in copper, TiN and AuAl₂, and in an earlier test by 38 in VN."}, "notes": ["The spectrum is that of independent particles, without local fields or spin–orbit coupling. The free electrons' damping isn't calculated, but taken as 0.1 eV. The transitions between bands are smeared by 0.1 eV, and their lifetimes, which would smooth peaks and dips, are left out.", "A reflectance is a flat surface's at normal incidence, and the colour is that of its mirror reflection in daylight. They and ε are means over polarisations. The film is free-standing and has that mean ε, and the sunlight is AM1.5G. The sphere is far smaller than the wavelength, and a value for a range is a mean over photon energy.", "These are the figures of the magnetic order that is given, and can change much with that order. The plasma energy and colour can be far off if the moments are false. Its magnetic order, with its orbitals, has less symmetry than the structure, and so adds to any difference between polarisations. Domains, or warmth, would average that part out.", "The lowest plasmon is taken as the first energy at which ε₁ rises through zero with an ε₂ under 2, or under 5 if that zero is sharp. The strongest peak of energy loss can lie far higher. Over 8 eV ε₁ often grazes zero, so the plasmon can be many eV wide, and another zero could have counted. Its energy hasn't been tested against measurement.", "The remaining notes are on the crystal's structure and ground state.", "r²SCAN puts the magnetic metals Cr, Fe and Co too low in energy beside many of their compounds, so one that has been made can seem unstable, most of all where that element is among its competing phases.", "r²SCAN can give a metal moments that are too large, or that the real one lacks, and can choose the wrong order."], "caution": "The crystal's structure or ground state is in some doubt; see the notes after the results.", "structure": {"cell": {"a": 4.798, "c": 4.864}, "sites": [["Mo", "2e", 0, 0, 0.25], ["Cr", "4k", 0.2521, 0.5, 0.5], ["Ga", "2c", 0, 0.5, 0]], "relaxed_in": "r²SCAN", "starting_structure": "a calculated one from the Open Quantum Materials Database"}, "values": {"unscreened_plasma_energy_of_free_electrons_eV": 3.46, "polarisation_of_plasmon_and_onset": "along c", "lowest_plasmon_eV": 20.09, "interband_onset_eV": null, "reflectance_percent": {"450 nm": 52, "550 nm": 54, "633 nm": 53, "650 nm": 53}, "permittivity_at_633_nm": {"ε1": 5.3, "ε2": 20}, "interband_ε2": {"0.5 eV": 76, "0.75 eV": 53, "1 eV": 43, "1.25 eV": 31, "1.5 eV": 26, "2 eV": 20, "3 eV": 23, "5 eV": 11}, "colour_CIELAB": {"L*": 78, "a*": -1, "b*": 1, "C*": 1}, "sunlight_absorbed_by_an_opaque_piece_percent": 42, "daylight_through_a_10_nm_film_percent": 20, "width_of_hyperbolic_range_eV": null, "absorption_of_a_small_sphere_in_water_um2_per_um3": {"400 to 700 nm": 11, "700 to 1350 nm": 4.4}, "mean_interband_ε2_from_800_to_2500_nm": 43}, "ground_state": {"method": "r²SCAN", "program": "dft", "energy_above_hull_meV_per_atom": 123, "magnetic_order": "antiferromagnetic"}, "notes_on_the_results": {"notes": ["The free electrons' plasma energy is 3.46 eV (2.6 across c and 4.7 along c). The plasmon is given for light polarised along c, where the crystal conducts best. That polarisation's ε₁ first rises through zero at 2.71 eV, but with an ε₂ of 17 that is too damped to count as a plasmon. The lowest zero that is sharp, or has little loss, is the plasmon at 20.09 eV.", "For light polarised along c, the ε₂ of the transitions between bands is already over 1 at 0.3 eV, the lowest energy that is looked at, so no onset is given. A clear window, in which it stays under 1 just above the plasmon, is looked for only where the plasmon lies under 5 eV.", "At 633 nm, by axis, ε is 11 + 20i across c and −5.5 + 20i along c. Depending on the polarisation, it reflects 48% across c and 60% along c, a contrast of 12 points.", "The absorption of a small sphere of it in water has no strong, clear peak between 0.5 and 5 eV, but rises to 47 μm² per μm³ by 5 eV. The sphere's plasmon needs ε₁ near −3.5 and a small ε₂.", "From 0.3 eV, the lowest energy that is looked at, to 2.70 eV, ε₁ is negative for one polarisation and positive for another, and that is the widest of several such stretches. But to count as hyperbolic it has to be larger in size than ε₂ in both, and no such range is 0.05 eV wide. Within that stretch it comes nearest at 1.50 eV, where ε is 7.5 + 25i across c and −14 + 30i along c.", "The order of its spins splits polarisations that the structure makes alike, so its contrast between polarisations and any hyperbolic range may owe something to that order, and aren't given as values.", "The remaining notes are on the crystal's structure and ground state.", "In its magnetic order, a distortion strains the crystal by up to 0.4%, which is averaged out in the structure that is given."]}, "run_times": {"this_property": ["r²SCAN single point with independent-particle optics (8 atoms, 864 k-points, 124 bands, k·p interpolation between the k-points, spin-polarised): 2.2 min on 16 vCPUs (Intel Xeon)."]}}